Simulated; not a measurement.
{"formula": "CaZrO3", "space_group": "Cmcm", "property": "effective masses", "method": {"name": "r²SCAN without spin–orbit coupling or phonons, as the bare bands' conductivity masses, averaged over each edge's carriers at 300 K", "program": "The DFT code and BoltzTraP2 26.3.1", "known_error": "In our tests against HSE06 with spin–orbit coupling, r²SCAN's mean masses were 8% off for the electrons of 12 semiconductors and 13% off for the holes of nine, which were mostly too light."}, "notes": ["A carrier's mass is the harmonic mean over directions.", "The distance to the next band is the least at one k-point, among the states within 0.1 eV of the edge.", "The remaining notes are on the crystal's structure and ground state.", "The gap in r²SCAN is typically 20 to 30% too narrow, by our tests."], "values": {"electron_mass_mₑ": 0.69, "electron_masses_by_direction_mₑ": {"along b": 0.49, "along c": 0.52, "along a": 2.4}, "electron_density_of_states_mass_mₑ": 0.83, "effective_density_of_conduction_states_at_300_K_per_cm3": 1.9e+19, "conduction_bottom_at": "Γ", "distance_to_the_next_conduction_band_eV": 0.23, "hole_mass_mₑ": 1.9, "hole_masses_by_direction_mₑ": {"along a": 1.2, "along b": 2.0, "along c": 4.1}, "hole_density_of_states_mass_mₑ": 4.1, "effective_density_of_valence_states_at_300_K_per_cm3": 2.1e+20, "valence_top_at": "Γ", "distance_to_the_next_valence_band_eV": 0.0}, "structure": {"cell": {"a": 8.02, "b": 8.078, "c": 8.085}, "sites": [["Ca", "4c", 0, 0.0106, 0.25], ["Ca", "4c", 0, 0.4812, 0.25], ["Zr", "8d", 0.25, 0.25, 0], ["O", "8e", 0.1838, 0, 0], ["O", "8f", 0, 0.3112, 0.5529], ["O", "8g", 0.1878, 0.2582, 0.25]], "relaxed_in": "r²SCAN", "starting_structure": "a guess, made by putting other elements into another crystal's structure, and relaxing or resizing it with learned potentials"}, "ground_state": {"method": "r²SCAN", "program": "dft", "energy_above_hull_meV_per_atom": 35, "magnetic_order": "none"}, "notes_on_the_results": {"notes": ["The remaining notes are on the crystal's structure and ground state.", "The crystal lies 35 meV per atom above another structure of this formula, a measured one (COD 1532747) in space group Pnma."]}, "run_times": {"this_property": ["r²SCAN single point with band energies, 6 runs (20 atoms, 32 k-points): from 7 s (bands at 42 k-points) to 21 s (bands at 320 k-points) on 16 vCPUs (AMD EPYC), summing to 99 s.", "BoltzTraP2, band interpolation and Boltzmann transport (20 atoms, 11 bands, 711 irreducible k-points): 18 s on 4 vCPUs (AMD EPYC).", "Together these used 28 vCPU-minutes."]}}